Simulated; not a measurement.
{"formula": "HfRuGe", "space_group": "P-62m", "property": "optical response and colour of a metal", "method": {"name": "r²SCAN", "program": "dft", "known_error": "In our tests on 21 metals, its reflectance near 633 nm missed the measured one by 4 percentage points in the median, but by 19 to 28 in copper, TiN and AuAl₂, and in an earlier test by 38 in VN."}, "notes": ["The spectrum is that of independent particles, without local fields or spin–orbit coupling. The free electrons' damping isn't calculated, but taken as 0.1 eV. The transitions between bands are smeared by 0.1 eV, and their lifetimes, which would smooth peaks and dips, are left out.", "A reflectance is a flat surface's at normal incidence, and the colour is that of its mirror reflection in daylight. They and ε are means over polarisations. The film is free-standing and has that mean ε, and the sunlight is AM1.5G. The sphere is far smaller than the wavelength, and a value for a range is a mean over photon energy.", "The lowest plasmon is taken as the first energy at which ε₁ rises through zero with an ε₂ under 2, or under 5 if that zero is sharp. The strongest peak of energy loss can lie far higher. Over 8 eV ε₁ often grazes zero, so the plasmon can be many eV wide, and another zero could have counted. Its energy hasn't been tested against measurement.", "The remaining notes are on the crystal's structure and ground state.", "A real form can lie above another if it is made at high pressure or temperature. DFT can also misrank two forms, as r²SCAN puts rutile above anatase, and hcp Co above bcc."], "caution": "Some of these results are doubtful; see the notes after them.", "structure": {"cell": {"a": 6.712, "c": 3.735}, "sites": [["Hf", "3f", 0.4143, 0, 0], ["Ru", "3g", 0.7539, 0, 0.5], ["Ge", "1a", 0, 0, 0], ["Ge", "2d", "1/3", "2/3", 0.5]], "relaxed_in": "r²SCAN", "starting_structure": "a calculated one from the Materials Project"}, "values": {"unscreened_plasma_energy_of_free_electrons_eV": 3.95, "least_unscreened_plasma_energy_over_polarisations_eV": 1.88, "polarisation_of_plasmon_and_onset": "along c", "lowest_plasmon_eV": 21.15, "interband_onset_eV": null, "reflectance_percent": {"450 nm": 49, "550 nm": 50, "633 nm": 49, "650 nm": 48}, "permittivity_at_633_nm": {"ε1": 12, "ε2": 21}, "interband_ε2": {"0.5 eV": 16, "0.75 eV": 26, "1 eV": 22, "1.25 eV": 17, "1.5 eV": 18, "2 eV": 21, "3 eV": 20, "5 eV": 11}, "colour_CIELAB": {"L*": 76, "a*": 0, "b*": 1, "C*": 1}, "sunlight_absorbed_by_an_opaque_piece_percent": 46, "daylight_through_a_10_nm_film_percent": 20, "width_of_hyperbolic_range_eV": 0.59, "absorption_of_a_small_sphere_in_water_um2_per_um3": {"400 to 700 nm": 10, "700 to 1350 nm": 5.1}, "mean_interband_ε2_from_800_to_2500_nm": 21}, "ground_state": {"method": "r²SCAN", "program": "dft", "energy_above_hull_meV_per_atom": 20, "magnetic_order": "none"}, "notes_on_the_results": {"notes": ["The free electrons' plasma energy is 3.95 eV (1.9 across c and 6.3 along c). The plasmon is given for light polarised along c, where the crystal conducts best. That polarisation's ε₁ first rises through zero at 1.57 eV, but with an ε₂ of 10 that is too damped to count as a plasmon. The lowest zero that is sharp, or has little loss, is the plasmon at 21.15 eV.", "Up to 8 eV, the mean ε₂ of the transitions between bands has local peaks of 26 at 0.8 eV and 22 at 2.1 eV. For light polarised along c, the ε₂ of the transitions between bands is already over 1 at 0.3 eV, the lowest energy that is looked at, so no onset is given. A clear window, in which it stays under 1 just above the plasmon, is looked for only where the plasmon lies under 5 eV.", "At 633 nm, depending on the polarisation, it reflects 52% across c and 43% along c, a contrast of 9 points.", "The absorption of a small sphere of it in water has no strong, clear peak between 0.5 and 5 eV, but rises to 44 μm² per μm³ by 5 eV. The sphere's plasmon needs ε₁ near −3.5 and a small ε₂.", "From 0.38 eV to 0.97 eV the crystal is hyperbolic: ε₁ is negative for one polarisation and positive for another, and in both larger in size than ε₂. The loss matters least at 0.54 eV, where ε is 30 + 17i across c and −102 + 49i along c. Its lower end is set by the positive ε₁, and just beyond it ε is 16 + 17i across c. Its upper end is set by the positive ε₁, and just beyond it ε is 26 + 26i across c.", "Its free electrons move almost only along one direction. Such a metal often opens a gap by a Peierls distortion, which needs a larger cell or less symmetry than the relaxation allows.", "The remaining notes are on the crystal's structure and ground state.", "The crystal lies 20 meV per atom above another structure of this formula, one built by analogy with a form of ZrRuGe, in space group Ima2."]}, "run_times": {"this_property": ["r²SCAN single point with independent-particle optics (9 atoms, 588 k-points, 74 empty bands): 23 min on 4 vCPUs (AMD EPYC)."]}}